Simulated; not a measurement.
{"fragment": "CCHCHCHCO", "formula": "C5H3O", "face": "Rh(100)", "about": "Part of a network of reactions for the thermal atomic layer deposition of Rh on itself. The slab was cut from the crystal at rev-vdW-DF2's lattice (a = 3.811 Å), and is 7.6 Å thick, with its lowest 60% of atoms held. In rev-vdW-DF2 its surface energy is 14% above that of the lowest face that was tried, (111). In rev-vdW-DF2's tests of this slab with Cl, CO and an adatom, a finer k-mesh than the energies' moved an energy of adsorption by up to 0.01 eV (0.6%), a wider cell (where the site was the same) by 0.007 eV (0.4%), and more held layers by 0.02 eV (1.1%), where the percentages are of those energies' mean size.", "method": "Plane-wave PAW DFT. rev-vdW-DF2 made the structures and vibrations, from starts that learned potentials proposed, and r²SCAN+rVV10, optB88-vdW and RPBE are single points on those structures. optB88-vdW is close kin to rev-vdW-DF2, so their agreement shows little, and RPBE has no dispersion, so it binds large fragments too weakly. A star marks what is adsorbed. Each fragment is alone in its cell on a clean face, where a film that grows is crowded and rough. Energies are electronic, with no zero-point energy unless they say so. The slab is Rh80, with its lowest 48 atoms held, in a cell of 1.16 nm² by 25 Å, with a dipole correction. Its k-mesh is 2×2 shifted for structures and 3×3 for energies, which are extrapolated from a Gaussian smearing of 0.2 eV. Each energy had a search for lower electronic states. rev-vdW-DF2's also tested for a magnet, and the other methods have spin only where it found one. Free molecules and solids were relaxed in rev-vdW-DF2 too, in cells and meshes of their own, and each method has one cutoff for them and the slab. Atoms count as bonded within 1.22 times the sum of their covalent radii plus 0.1 Å, and hollows of different stacking aren't told apart. Wavenumbers are with the slab held still, so by the reduced mass the stretch of a bond to one of its atoms is too low, by up to about half where that atom is much the lighter.", "search": "The learned potential PET-MAD relaxed 112 starts, which were made by docking it at random sites. It then tried 96 changes to the lowest. Another learned potential relaxed 144 more starts. DFT relaxed 5 of the proposed structures.", "known_errors": ["Against 9 binding energies of H, O and small molecules on Ru, Rh and Ir, derived from measurements, the mean absolute error was 0.33 eV (29% of the mean size) in rev-vdW-DF2, 0.49 (43%) in r²SCAN+rVV10, 0.33 (29%) in optB88-vdW and 0.29 (25%) in RPBE. In rev-vdW-DF2, all of them were too strong. RPBE's error is mostly that of NH₃ and two alkanes, which it binds too weakly or not at all. In rev-vdW-DF2, 7 differences between them of over 0.2 eV (0.61 on average) were 25% off, and 100% had the right sign. So rev-vdW-DF2 missed our pass mark (0.2 eV and 25%, with differences under 50% off and 85% right in sign). Trends between faces are barely tested. No measured case had a halogen, a precursor or a large ligand, or was on Mo or a compound.", "A random 75 early fragments were searched again, about three times as hard and from another seed. In rev-vdW-DF2 that found a state over 0.1 eV lower (3% of a mean formation energy) in 6 of them, by at most 0.8 eV. The larger ones among them had had about 50 to 65 starts on PET-MAD, where later ones have 112."], "first_starts_that_became_something_else_on_PET-MAD": {"cyclo[C(O)CCHCHCH]*": 1, "CCCHCHCO* + H*": 1, "cyclo[CCH(CO)CHCH]*": 1}, "formation_energy_eV": {"reaction": "5 CH4(g) + H2O(g) → CCHCHCHCO* + 9.5 H2(g)", "rev-vdW-DF2": 4.73, "r²SCAN+rVV10": 5.14, "optB88-vdW": 4.83, "RPBE": 6.9, "range": "2.17 eV, 40% of their mean size (0.41 eV without RPBE)", "signs": "agree"}, "in_rev-vdW-DF2": {"bonded": "C to 4 Rh; C to 1 Rh (×3); C to 2 Rh; O to 2 Rh", "bonds_to_the_slab_Å": {"C1–Rh(s)": [2.09, 2.1, 2.13, 2.18], "C2–Rh(s)": [2.15], "C4–Rh(s)": [2.45], "C6–Rh(s)": [2.24], "C8–Rh(s)": [1.97, 2.1], "O9–Rh(s)": [2.22, 2.24]}, "own_bonds_Å": {"C1–C2": 1.45, "C2–H3": 1.1, "C2–C4": 1.44, "C4–H5": 1.09, "C4–C6": 1.47, "C6–H7": 1.1, "C6–C8": 1.44, "C8–O9": 1.32}, "bader_charge_e": -0.92, "bader_charges_e": {"C1": -0.41, "C2": -0.05, "H3": 0.06, "C4": -0.06, "H5": 0.05, "C6": -0.06, "H7": 0.07, "C8": 0.47, "O9": -0.99}, "work_function_eV": {"clean": 5.37, "with_it": 4.88}, "d_band_centre_of_the_bonded_atoms_when_clean_eV": -1.69, "largest_move_of_a_slab_atom_Å": 0.18, "wavenumbers_cm-1": "125 191 225 229 286 322 353 417 440 461 498 554 715 744 807 865 919 1013 1101 1170 1193 1293 1337 1374 3001 3018 3050", "poses_and_their_eV_above_it_on_the_structures_mesh": [["C to 4 Rh; C to 1 Rh (×3); C to 2 Rh; O to 2 Rh", 0.0], ["C to 4 Rh; C to 2 Rh (×2); C to 1 Rh (×2); O to 2 Rh", 0.02], ["C to 4 Rh; C to 1 Rh; C to 2 Rh; O to 2 Rh", 0.03], ["C to 3 Rh; C to 1 Rh (×3); C to 2 Rh; O to 2 Rh", 0.07], ["C to 4 Rh; C to 1 Rh (×4)", 0.23]], "structure_Å": "C1 0.00 0.00 1.01; C2 -0.63 -0.75 2.07; H3 -1.36 -0.27 2.73; C4 -0.43 -2.17 2.25; H5 -1.17 -2.64 2.91; C6 0.79 -2.97 2.10; H7 0.92 -3.76 2.85; C8 1.94 -2.46 1.39; O9 3.23 -2.60 1.65; Rh(s) 1.36 -1.21 -0.02; Rh(s) 1.25 1.39 0.08; Rh(s) -1.41 -1.35 0.16; Rh(s) -1.40 1.38 0.05; Rh(s) 1.21 -3.97 0.13; Rh(s) 3.97 -4.01 0.07; Rh(s) 4.01 -1.26 0.06"}, "run_times": ["a search for a fragment's poses with the learned potential PET-MAD (89 atoms): 795 s on 16 vCPUs (AMD EPYC).", "relaxations with a learned potential, and not DFT (89 atoms): 20 s on one shared H100.", "rev-vdW-DF2 relaxation of a slab, 6 runs (80 to 89 atoms): 67 to 370 s each on 16 vCPUs (AMD EPYC, Intel Xeon).", "rev-vdW-DF2 single point on a slab, with a search for lower electronic states, 4 runs (80 to 89 atoms): 36 to 684 s each on 16 vCPUs (AMD EPYC, Intel Xeon).", "r²SCAN+rVV10 single point on a slab, with a search for lower electronic states, 2 runs (80 to 89 atoms): 157 to 762 s each on 16 vCPUs (AMD EPYC, Intel Xeon).", "optB88-vdW single point on a slab, with a search for lower electronic states, 2 runs (80 to 89 atoms): 111 to 129 s each on 16 vCPUs (AMD EPYC, Intel Xeon).", "RPBE single point on a slab, with a search for lower electronic states, 2 runs (80 to 89 atoms): 150 to 153 s each on 16 vCPUs (Intel Xeon).", "rev-vdW-DF2 force constants of an adsorbate by finite differences in the DFT code, 2 runs (89 atoms): 678 to 979 s each on 16 vCPUs (AMD EPYC, Intel Xeon)."]}